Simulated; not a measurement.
{"formula": "SrCaCuAu", "space_group": "Amm2", "property": "relaxed structure and formation energy", "method": {"name": "r²SCAN", "program": "dft", "known_error": "On alloys and other crystals with few anions or none in our tests, it missed measured formation enthalpies by 0.05 eV per atom and volumes by 1.5% on average. Its competing phases and elements may have used any of our builds. Put on one zero, their energies agreed within 0.13 meV per atom in nine of ten, but about one magnetic run in fifty ended in another state."}, "notes": ["A learned potential took the relaxation's first steps, and DFT finished it. No distortion of lower symmetry was looked for, except any that an order of spins or orbitals brings, so the crystal may be unstable against one.", "The values with spin–orbit coupling rest on a further run, with no atom moved. All the others leave it out.", "The hull is built from a list of measured and predicted phases of these elements, in the same method. Most of those were relaxed by a learned potential and then loosely by DFT, which in a few left the potential's cell as it was.", "In our tests the cohesive energies of 22 transition metals missed by 0.4 eV per atom on average, and a compound carries its elements' errors in proportion.", "The states at the Fermi level are averaged over about 0.1 eV.", "The formation energy is relative to fcc Sr (ferromagnetic in r²SCAN, unlike the real metal; the moments lower that metal by about 8 meV per Sr atom), fcc Ca, fcc Cu and fcc Au.", "Our list of phases has no other structure of this formula, so none was compared."], "structure": {"cell": {"a": 4.474, "b": 4.292, "c": 11.114}, "sites": [["Sr", "2a", 0, 0, 0], ["Ca", "2b", 0.5, 0, 0.2832], ["Cu", "2a", 0, 0, 0.7103], ["Au", "2b", 0.5, 0, 0.5835]], "relaxed_in": "r²SCAN", "before_relaxation": {"source": "a calculated one from the Alexandria database", "space_group": "Amm2", "cell": {"a": 4.458, "b": 4.354, "c": 11.264}, "sites": [["Sr", "2a", 0, 0, 0], ["Ca", "2b", 0.5, 0, 0.2826], ["Cu", "2a", 0, 0, 0.7131], ["Au", "2b", 0.5, 0, 0.5804]]}}, "values": {"formation_energy_eV_per_atom": -0.454, "energy_above_hull_meV_per_atom": 40, "cohesive_energy_eV_per_atom": 3.25, "band_gap_eV": 0.0, "states_at_fermi_level_per_eV_per_atom": 0.59, "unenhanced_sommerfeld_coefficient_mJ_per_K2_per_mol_of_atoms": 1.38, "density_g_per_cm3": 6.04, "volume_Å3_per_atom": 26.68, "magnetic_order": "none", "formation_energy_with_spin_orbit_eV_per_atom": -0.462, "band_gap_with_spin_orbit_eV": 0.0, "states_at_fermi_level_with_spin_orbit_per_eV_per_atom": 0.6, "dimensions_of_bonding": 3, "is_polar": true, "nearest_neighbours_Å": {"Cu–Au": 2.64, "Ca–Au": 3.09, "Sr–Cu": 3.17}, "neighbours": {"Sr": "3 Cu (2 at 3.17 and 1 at 3.22 Å), 4 Au at 3.24 Å and 6 Ca (2 at 3.86 and 4 at 3.93 Å)", "Ca": "3 Au (2 at 3.09 and 1 at 3.34 Å), 4 Cu at 3.20 Å and 6 Sr (2 at 3.86 and 4 at 3.93 Å)", "Cu": "2 Au at 2.64 Å (116° apart), 3 Sr (2 at 3.17 and 1 at 3.22 Å) and 4 Ca at 3.20 Å", "Au": "2 Cu at 2.64 Å (116° apart), 3 Ca (2 at 3.09 and 1 at 3.34 Å) and 4 Sr at 3.24 Å"}, "lowest_mixture_of_other_formulas": [{"formula": "SrCaAu", "space_group": "Pbca", "share_of_atoms": 0.42, "formation_energy_eV_per_atom": -0.623, "structure_is_from": "Alexandria"}, {"formula": "CaCu5", "space_group": "P6/mmm", "share_of_atoms": 0.3, "formation_energy_eV_per_atom": -0.115, "structure_is_from": "the Materials Project"}, {"formula": "Sr2Ca3Au4", "space_group": "P2_1/c", "share_of_atoms": 0.18, "formation_energy_eV_per_atom": -0.801, "structure_is_from": "Alexandria"}, {"formula": "Sr7Au3", "space_group": "Pnma", "share_of_atoms": 0.1, "formation_energy_eV_per_atom": -0.539, "structure_is_by_analogy": true}], "energy_above_that_mixture_meV_per_atom": 40}, "notes_on_the_results": {"notes": ["The Sr₇Au₃ in the mixture lies 2 meV per atom below a measured form, which is in space group P6_3mc (COD 1510514).", "No lower state came from starting with parallel spins."]}, "run_times": {"relaxation_and_ground_state": ["The learned potential PET-MAD, first guess at the structure, which DFT may not use (4 atoms): 13 s on 4 vCPUs (AMD EPYC).", "r²SCAN single point, 4 runs (4 atoms): from 8 s (288 k-points, light settings) to 16 s (288 k-points, spin-polarised, light settings) on 4 vCPUs (AMD EPYC), summing to 52 s.", "r²SCAN relaxation (4 atoms, 420 k-points, 4 steps): 17 s on 4 vCPUs (AMD EPYC).", "r²SCAN relaxation (4 atoms, 1,944 k-points, 5 steps): 28 s on 16 vCPUs (AMD EPYC).", "r²SCAN single point with band energies (4 atoms, 400 k-points, bands at 351 k-points): 27 s on 4 vCPUs (AMD EPYC).", "r²SCAN single point with density of states (4 atoms, 1,755 k-points): 16 s on 16 vCPUs (AMD EPYC).", "r²SCAN+SOC single point with density of states (4 atoms, 1,755 k-points): 38 s on 16 vCPUs (AMD EPYC).", "Together these used 29 vCPU-minutes."]}}